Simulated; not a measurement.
{"series": "recombinative desorption, as the cover of the other sites changes (reaction: H* + H* → H₂(g); crystal: Si; face: (001)-2×1; top layers: with its top three layers of Ge; at neighbouring atoms of two dimers in one row (Ge–H and Ge–H))", "what_changes": "the cover of the other sites", "about": "These values are gathered from the members' own records, and the series may have further members that aren't given here. A pair of members is compared in the methods that have both. The methods disagree on it if two put it in opposite orders, each by more than any stated margin, and it's otherwise too close to tell if one is within that margin. Signs are counted likewise. A percentage is null where the mean size is within the margin. Agreement between methods doesn't show that they're right.", "quantities": [{"quantity": "the largest rise on the whole way from the reactants to the products, any desorption included, in eV", "methods_and_checks": [{"for": ["H"], "about": "Plane-wave PAW DFT on slabs in the DFT code, with no zero-point terms. A learned potential proposed the structures, r²SCAN+rVV10 converged them, and any other method is a single point on those. This sort of step missed our check against measurements. Against 6 measured barriers to the desorption of H₂ from Si, Ge and diamond, and of HCl and HBr from Ge, with zero-point terms added and the lowest of our mechanisms for each, r²SCAN+rVV10 was off by 0.33 eV on average (15% of their mean size), and too high in 4. On the same structures the error was 0.34 eV (15%) in HSE06-D3(BJ), 0.43 eV (19%) in rev-vdW-DF2, 0.49 eV (21%) in RPBE. Of 8 differences over 0.3 eV between those cases, r²SCAN+rVV10 had the right sign in 8, and was off by 0.63 eV (39%) on average. Most of the references rest on desorption peaks with an assumed prefactor, and are uncertain by about 15%. The largest misses, on diamond, are each for one mechanism. RPBE has no dispersion term, so can put a state that dispersion binds, as it does a large adsorbed molecule, far too high. The methods' agreement is therefore also counted without it. A value “on a cluster” is a hybrid's on the slab, corrected to the named method on a cluster that is cut from it, and so isn't independent of that hybrid's."}, {"for": ["none"], "about": "Plane-wave PAW DFT on slabs in the DFT code, with no zero-point terms. A learned potential proposed the structures, r²SCAN+rVV10 converged them, and any other method is a single point on those. This sort of step missed our check against measurements. Against 6 measured barriers to the desorption of H₂ from Si, Ge and diamond, and of HCl and HBr from Ge, with zero-point terms added and the lowest of our mechanisms for each, r²SCAN+rVV10 was off by 0.33 eV on average (15% of their mean size), and too high in 4. On the same structures the error was 0.34 eV (15%) in HSE06-D3(BJ), 0.43 eV (19%) in rev-vdW-DF2, 0.49 eV (21%) in RPBE. Of 8 differences over 0.3 eV between those cases, r²SCAN+rVV10 had the right sign in 8, and was off by 0.63 eV (39%) on average. Most of the references rest on desorption peaks with an assumed prefactor, and are uncertain by about 15%. The largest misses, on diamond, are each for one mechanism. RPBE has no dispersion term, so can put a state that dispersion binds, as it does a large adsorbed molecule, far too high. The methods' agreement is therefore also counted without it."}], "members": [{"member": "H", "note": "No saddle was found.", "r²SCAN+rVV10": 1.69, "HSE06-D3(BJ)": 1.72, "rev-vdW-DF2": 1.37, "RPBE": 1.38}, {"member": "none", "note": "Its own record lists a doubt. The program warned of one of its states in HSE06-D3(BJ).", "r²SCAN+rVV10": 1.86, "HSE06-D3(BJ)": 2.04, "rev-vdW-DF2": 1.16, "RPBE": 1.11}], "agreement": {"margin": 0.03, "all methods but RPBE": {"on_each_member's_sign": {"agree": 2, "disagree": 0}, "on_each_pair's_order": {"agree": 0, "disagree": 1}}, "all methods": {"on_each_member's_sign": {"agree": 2, "disagree": 0}, "on_each_pair's_order": {"agree": 0, "disagree": 1}}, "HSE06-D3(BJ) against r²SCAN+rVV10": {"on_each_member's_sign": {"agree": 2, "disagree": 0}, "on_each_pair's_order": {"agree": 1, "disagree": 0}, "mean_difference": 0.105, "mean_absolute_difference_as_percent_of_the_mean_size": 5.9, "mean_absolute_difference_in_changes_between_members_as_percent_of_their_mean_size": 88.2}, "rev-vdW-DF2 against r²SCAN+rVV10": {"on_each_member's_sign": {"agree": 2, "disagree": 0}, "on_each_pair's_order": {"agree": 0, "disagree": 1}, "mean_difference": -0.51, "mean_absolute_difference_as_percent_of_the_mean_size": 28.7, "mean_absolute_difference_in_changes_between_members_as_percent_of_their_mean_size": 223.5}, "RPBE against r²SCAN+rVV10": {"on_each_member's_sign": {"agree": 2, "disagree": 0}, "on_each_pair's_order": {"agree": 0, "disagree": 1}, "mean_difference": -0.53, "mean_absolute_difference_as_percent_of_the_mean_size": 29.9, "mean_absolute_difference_in_changes_between_members_as_percent_of_their_mean_size": 258.8}}}, {"quantity": "the reaction energy, in eV", "methods_and_checks": [{"for": ["H"], "about": "Plane-wave PAW DFT on slabs in the DFT code, with no zero-point terms. A learned potential proposed the structures, r²SCAN+rVV10 converged them, and any other method is a single point on those. This sort of step missed our check against measurements. Against 6 measured barriers to the desorption of H₂ from Si, Ge and diamond, and of HCl and HBr from Ge, with zero-point terms added and the lowest of our mechanisms for each, r²SCAN+rVV10 was off by 0.33 eV on average (15% of their mean size), and too high in 4. On the same structures the error was 0.34 eV (15%) in HSE06-D3(BJ), 0.43 eV (19%) in rev-vdW-DF2, 0.49 eV (21%) in RPBE. Of 8 differences over 0.3 eV between those cases, r²SCAN+rVV10 had the right sign in 8, and was off by 0.63 eV (39%) on average. Most of the references rest on desorption peaks with an assumed prefactor, and are uncertain by about 15%. The largest misses, on diamond, are each for one mechanism. RPBE has no dispersion term, so can put a state that dispersion binds, as it does a large adsorbed molecule, far too high. The methods' agreement is therefore also counted without it. A value “on a cluster” is a hybrid's on the slab, corrected to the named method on a cluster that is cut from it, and so isn't independent of that hybrid's."}, {"for": ["none"], "about": "Plane-wave PAW DFT on slabs in the DFT code, with no zero-point terms. A learned potential proposed the structures, r²SCAN+rVV10 converged them, and any other method is a single point on those. This sort of step missed our check against measurements. Against 6 measured barriers to the desorption of H₂ from Si, Ge and diamond, and of HCl and HBr from Ge, with zero-point terms added and the lowest of our mechanisms for each, r²SCAN+rVV10 was off by 0.33 eV on average (15% of their mean size), and too high in 4. On the same structures the error was 0.34 eV (15%) in HSE06-D3(BJ), 0.43 eV (19%) in rev-vdW-DF2, 0.49 eV (21%) in RPBE. Of 8 differences over 0.3 eV between those cases, r²SCAN+rVV10 had the right sign in 8, and was off by 0.63 eV (39%) on average. Most of the references rest on desorption peaks with an assumed prefactor, and are uncertain by about 15%. The largest misses, on diamond, are each for one mechanism. RPBE has no dispersion term, so can put a state that dispersion binds, as it does a large adsorbed molecule, far too high. The methods' agreement is therefore also counted without it."}], "members": [{"member": "H", "r²SCAN+rVV10": 1.68, "HSE06-D3(BJ)": 1.7, "rev-vdW-DF2": 1.2, "RPBE": 1.09, "ωB97M-V on a cluster": 1.81}, {"member": "none", "note": "Its own record lists a doubt.", "r²SCAN+rVV10": 0.95, "HSE06-D3(BJ)": 0.91, "rev-vdW-DF2": 0.58, "RPBE": 0.41}], "agreement": {"margin": 0.03, "all methods but RPBE and ωB97M-V on a cluster": {"on_each_member's_sign": {"agree": 2, "disagree": 0}, "on_each_pair's_order": {"agree": 1, "disagree": 0}}, "all methods": {"on_each_member's_sign": {"agree": 2, "disagree": 0}, "on_each_pair's_order": {"agree": 1, "disagree": 0}}, "HSE06-D3(BJ) against r²SCAN+rVV10": {"on_each_member's_sign": {"agree": 2, "disagree": 0}, "on_each_pair's_order": {"agree": 1, "disagree": 0}, "mean_difference": -0.01, "mean_absolute_difference_as_percent_of_the_mean_size": 2.3, "mean_absolute_difference_in_changes_between_members_as_percent_of_their_mean_size": 8.2}, "rev-vdW-DF2 against r²SCAN+rVV10": {"on_each_member's_sign": {"agree": 2, "disagree": 0}, "on_each_pair's_order": {"agree": 1, "disagree": 0}, "mean_difference": -0.425, "mean_absolute_difference_as_percent_of_the_mean_size": 32.3, "mean_absolute_difference_in_changes_between_members_as_percent_of_their_mean_size": 15.1}, "RPBE against r²SCAN+rVV10": {"on_each_member's_sign": {"agree": 2, "disagree": 0}, "on_each_pair's_order": {"agree": 1, "disagree": 0}, "mean_difference": -0.565, "mean_absolute_difference_as_percent_of_the_mean_size": 43.0, "mean_absolute_difference_in_changes_between_members_as_percent_of_their_mean_size": 6.8}}}]}